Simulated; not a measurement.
{"formula": "CoBr2", "space_group": "P-3m1", "property": "the band gap in LAK, TASK, mTASK or HLE17, semilocal stand-ins for a hybrid", "method": {"name": "a meta-GGA made for gaps, starting from the crystal as relaxed in r²SCAN+U+rVV10 (U = 2.3 eV on Co)", "program": "VASP 6.6.1", "settings": {"functional": "mTASK"}, "run_in": "mTASK", "in_general": "Each meta-GGA is self-consistent on the ground state's structure and magnetic order, without spin–orbit coupling. Against measured gaps, our mean signed errors for s–p semiconductors and for insulators over 4.5 eV were: TASK +0.1 and −0.5 eV, mTASK +0.4 and +0.5, LAK −0.2 and −2.4, HLE17 −0.3 and −1.7, and r²SCAN −0.6 and −2.5. All were low for oxides with empty d shells, and TASK averaged −0.7 in oxides and fluorides. VASP gives the levels, and our own scripts find the band edges. Any check in GPAW calls Libxc through a wrapper of our own for LAK and HLE17, and makes some of its PAW files afresh."}, "structure": {"cell": {"a": 3.745, "c": 6.101}, "sites": [["Co", "1a", 0, 0, 0], ["Br", "2d", "1/3", "2/3", 0.2356]], "relaxed_in": "r²SCAN+U+rVV10 (U = 2.3 eV on Co)", "starting_structure": "a calculated one from the Materials Project"}, "values": {"band_gap_in_mTASK_in_eV": 2.61, "excess_of_the_least_direct_gap_over_the_band_gap_in_mTASK_in_eV": 0.05}, "notes_on_the_results": {"notes": ["Band gap in mTASK, by VASP, on the structure and in the magnetic order that r²SCAN+U+rVV10 gave: 2.61 eV, indirect. The least direct gap is 2.66 eV. That is in the zone of the magnetic cell, which is twice as large as the crystal's primitive cell and folds its bands. It has no U, but was started by a run in r²SCAN with one, in the ground state's filling of the d orbitals, and kept that filling.", "Band gap in r²SCAN+U+rVV10 itself, by our DFT code in the ground state: 2.66 eV, direct.", "Moments within atomic spheres in mTASK: Co 2.73 μB (r²SCAN+U+rVV10 has 2.66)."]}, "run_times": {"this_calculation": ["VASP, mTASK ground state and band-edge search, including its r²SCAN+U start (6 atoms, 72 k-points, spin-polarised): 3.9 min on 16 vCPUs (AMD EPYC)."]}}